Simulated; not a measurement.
{"material": "amorphous SiZrO₄ on Si", "family": "amorphous insulators on silicon, germanium and other cubic channels", "design": {"channel": "Si", "host": "Si", "guest": "Zr", "share": 0.5, "nitrogen": 0}, "what": "one cell of amorphous SiZrO₄", "formula": "Zr18O72Si18", "method": "Quenched from the melt with the learned potential PET-MAD, which also gave the vibrations, and relaxed with its cell in r²SCAN (our DFT code). The gap with vibrations is from one snapshot, so its difference from the gap at rest is noisy. A gap is at Γ. It passes over one filled level for every 20 anions, and up to as many empty ones that are spread over fewer than ten atoms. The optical permittivity is from r²SCAN in VASP.", "check_against_measurements": {"summary": "This method failed its check, against internal photoemission from one group on 12 channels and photoemission from seven groups on silicon. Between channels, a change in the insulator's conduction edge over the channel's valence edge was 0.68 eV off (root mean square), where 0.5 was allowed and predicting no change gives 0.70. A change of insulator was 0.69 eV off for electrons, against 0.64, and 0.87 for holes, against 0.92. Without silica, both were about twice as far off as predicting no change. Against internal photoemission, the conduction edges of insulators other than silica lay 0.5 eV too low on silicon, on average, and 0.5 eV too high on germanium. Barriers for holes were 0.7 eV too high on average, and Al₂O₃'s and HfO₂'s on silicon 0.9 to 2.3 eV too high. Nine of the alloy channels weren't compared, SiGe among them. The channel's gap, which the barrier for electrons subtracts, is unchecked, as are the density, the permittivity and the bonds.", "properties": {}}, "caveats": ["By our own rule, a cell is partly crystallised if its cations' strongest Bragg peak is over half a perfect crystal's. Glassy ones have 0.15 to 0.4 of it, and some lie between.", "The hybrid's gaps of these glasses can miss those of real films by about 2 eV either way. Silica's is 9.9 eV against a measured 8.9 (Afanas'ev and Stesmans, 2000)."], "quench_ps": 13.8, "partly_crystallised": false, "density_g_cm3": 3.313, "optical_permittivity_zz": 2.916, "gap_ev": {"r2scan": 4.666, "hse06": 5.785, "dielectric_dependent_pbe0": 7.476, "dielectric_dependent_pbe0_with_vibrations": 7.148}, "cations": {"Si": {"anions_around": 4.0, "median_bond_angstrom": 1.624}, "Zr": {"anions_around": 5.833, "median_bond_angstrom": 2.101}}, "largest_force_left_ev_angstrom": 0.033, "structure_from_learned_potential": {"lattice_angstrom": [[11.882, 0.0, 0.0], [0.0, 11.882, 0.0], [0.0, 0.0, 11.882]], "sites_fractional": [["O", 0.0223, 0.146, 0.8295], ["Si", 0.86, 0.1458, 0.5377], ["O", 0.0118, 0.4676, 0.8748], ["O", 0.2195, 0.9614, 0.813], ["Zr", 0.2977, 0.1696, 0.1432], ["Si", 0.8171, 0.5429, 0.3618], ["O", 0.638, 0.0878, 0.0781], ["O", 0.3209, 0.053, 0.2546], ["Si", 0.5485, 0.037, 0.7635], ["O", 0.5194, 0.8661, 0.3688], ["O", 0.8262, 0.0176, 0.2964], ["O", 0.2861, 0.7336, 0.9953], ["Zr", 0.1452, 0.0717, 0.9092], ["O", 0.0114, 0.3358, 0.0642], ["O", 0.7392, 0.1073, 0.4903], ["O", 0.9969, 0.7841, 0.1811], ["Si", 0.005, 0.7841, 0.5734], ["Si", 0.6692, 0.3904, 0.2304], ["O", 0.0508, 0.9263, 0.9654], ["O", 0.5865, 0.4021, 0.8051], ["O", 0.044, 0.4384, 0.254], ["O", 0.2432, 0.9237, 0.5581], ["O", 0.0234, 0.9902, 0.2712], ["O", 0.4257, 0.5102, 0.6833], ["O", 0.5162, 0.0452, 0.898], ["Si", 0.8923, 0.1202, 0.7881], ["Zr", 0.8833, 0.6218, 0.7624], ["O", 0.566, 0.0668, 0.2858], ["O", 0.1572, 0.5087, 0.7086], ["O", 0.5918, 0.4106, 0.3393], ["O", 0.4855, 0.6224, 0.4065], ["O", 0.4447, 0.9712, 0.7032], ["O", 0.6595, 0.8892, 0.965], ["Zr", 0.287, 0.5799, 0.624], ["Zr", 0.501, 0.3092, 0.6865], ["Zr", 0.4147, 0.9139, 0.2477], ["O", 0.8726, 0.4763, 0.4669], ["O", 0.3775, 0.5014, 0.1998], ["O", 0.7272, 0.5663, 0.81], ["O", 0.9528, 0.8444, 0.4633], ["Zr", 0.5647, 0.4827, 0.4842], ["O", 0.0198, 0.8689, 0.6788], ["Si", 0.6741, 0.8456, 0.8341], ["O", 0.6889, 0.4067, 0.5895], ["O", 0.2227, 0.5459, 0.9147], ["O", 0.6569, 0.9553, 0.7553], ["O", 0.7339, 0.8221, 0.332], ["O", 0.9615, 0.5548, 0.0661], ["Zr", 0.5652, 0.5946, 0.7609], ["Si", 0.9426, 0.0955, 0.3117], ["O", 0.4799, 0.9387, 0.0953], ["Zr", 0.615, 0.7456, 0.4552], ["Zr", 0.314, 0.8781, 0.7064], ["Si", 0.309, 0.2864, 0.8879], ["O", 0.7974, 0.7873, 0.8089], ["O", 0.8716, 0.4502, 0.6944], ["Zr", 0.8963, 0.8432, 0.3117], ["Zr", 0.3425, 0.6119, 0.3261], ["O", 0.1836, 0.2769, 0.1979], ["Si", 0.2818, 0.7385, 0.1289], ["O", 0.9234, 0.6819, 0.6132], ["O", 0.2861, 0.1678, 0.953], ["Zr", 0.6732, 0.985, 0.3955], ["Zr", 0.4592, 0.4716, 0.0644], ["O", 0.8609, 0.0064, 0.8544], ["O", 0.7887, 0.4552, 0.2586], ["O", 0.8688, 0.2796, 0.5556], ["Zr", 0.0297, 0.5997, 0.2047], ["Si", 0.5847, 0.1587, 0.1838], ["O", 0.5763, 0.7535, 0.8094], ["O", 0.1853, 0.3395, 0.8637], ["Si", 0.8256, 0.4047, 0.5717], ["O", 0.8101, 0.2274, 0.8061], ["O", 0.2436, 0.8666, 0.1553], ["O", 0.4419, 0.5871, 0.9289], ["Zr", 0.7546, 0.3842, 0.816], ["Si", 0.3179, 0.6426, 0.9003], ["O", 0.1973, 0.6479, 0.19], ["Si", 0.245, 0.8034, 0.4957], ["Si", 0.5742, 0.9881, 0.0092], ["Si", 0.0525, 0.3141, 0.1953], ["O", 0.3632, 0.2692, 0.7667], ["O", 0.3387, 0.741, 0.5782], ["O", 0.1284, 0.7343, 0.5322], ["O", 0.9564, 0.1179, 0.4439], ["Si", 0.9509, 0.4377, 0.9969], ["O", 0.2715, 0.5439, 0.4623], ["O", 0.9046, 0.6406, 0.318], ["Zr", 0.9546, 0.8667, 0.8318], ["O", 0.7051, 0.6006, 0.4098], ["O", 0.4012, 0.7319, 0.1931], ["O", 0.3794, 0.3562, 0.9793], ["O", 0.8951, 0.0886, 0.6549], ["Si", 0.1439, 0.466, 0.836], ["O", 0.9897, 0.7016, 0.8547], ["O", 0.5973, 0.633, 0.5997], ["O", 0.3126, 0.7048, 0.7797], ["O", 0.9721, 0.2105, 0.2434], ["O", 0.2819, 0.7858, 0.3679], ["O", 0.6124, 0.4431, 0.1173], ["O", 0.4636, 0.2153, 0.1525], ["Zr", 0.091, 0.9256, 0.1301], ["O", 0.6634, 0.8814, 0.5296], ["O", 0.4724, 0.3525, 0.5316], ["O", 0.1533, 0.0758, 0.0833], ["O", 0.8228, 0.4119, 0.964], ["O", 0.6793, 0.2548, 0.2134], ["O", 0.5686, 0.1577, 0.706]]}, "structure_after_r2scan": {"lattice_angstrom": [[12.154, -0.052, 0.193], [-0.052, 11.581, 0.171], [0.193, 0.171, 11.754]], "sites_fractional": [["O", 0.0135, 0.1313, 0.813], ["Si", 0.8473, 0.1451, 0.541], ["O", 0.0229, 0.4568, 0.8719], ["O", 0.2038, 0.9505, 0.8084], ["Zr", 0.294, 0.1824, 0.1277], ["Si", 0.8139, 0.5497, 0.3637], ["O", 0.6323, 0.1045, 0.0664], ["O", 0.3237, 0.0618, 0.2379], ["Si", 0.5447, 0.0174, 0.7585], ["O", 0.5176, 0.8742, 0.3661], ["O", 0.828, 0.028, 0.2919], ["O", 0.2936, 0.7107, 0.9914], ["Zr", 0.1415, 0.0786, 0.8985], ["O", 0.0238, 0.3398, 0.0693], ["O", 0.7327, 0.1226, 0.4811], ["O", 0.0014, 0.7927, 0.1817], ["Si", 0.9853, 0.8054, 0.5618], ["Si", 0.6746, 0.4025, 0.2278], ["O", 0.0501, 0.9353, 0.9709], ["O", 0.5937, 0.3912, 0.8199], ["O", 0.0461, 0.445, 0.2617], ["O", 0.2545, 0.9294, 0.5571], ["O", 0.0239, 0.9922, 0.2808], ["O", 0.4534, 0.5022, 0.6631], ["O", 0.519, 0.0382, 0.8938], ["Si", 0.8808, 0.113, 0.7916], ["Zr", 0.8815, 0.6279, 0.7616], ["O", 0.5603, 0.0827, 0.2793], ["O", 0.1744, 0.4766, 0.6996], ["O", 0.5937, 0.4213, 0.3363], ["O", 0.4795, 0.6293, 0.4222], ["O", 0.4428, 0.9415, 0.7123], ["O", 0.6681, 0.8939, 0.972], ["Zr", 0.3021, 0.5541, 0.6187], ["Zr", 0.5212, 0.3042, 0.6833], ["Zr", 0.4132, 0.916, 0.2484], ["O", 0.863, 0.4805, 0.4715], ["O", 0.3871, 0.4981, 0.2052], ["O", 0.7285, 0.5653, 0.8157], ["O", 0.9017, 0.8618, 0.472], ["Zr", 0.566, 0.4865, 0.4882], ["O", 0.0117, 0.8805, 0.6714], ["Si", 0.6818, 0.8413, 0.844], ["O", 0.6837, 0.4062, 0.5984], ["O", 0.2296, 0.5205, 0.9047], ["O", 0.6567, 0.9438, 0.7523], ["O", 0.7262, 0.833, 0.324], ["O", 0.984, 0.5643, 0.0635], ["Zr", 0.571, 0.5906, 0.7679], ["Si", 0.9431, 0.0986, 0.3189], ["O", 0.4877, 0.9388, 0.0983], ["Zr", 0.6134, 0.7549, 0.4561], ["Zr", 0.3032, 0.8634, 0.7086], ["Si", 0.3116, 0.2735, 0.8882], ["O", 0.8039, 0.7863, 0.8134], ["O", 0.8654, 0.4509, 0.7019], ["Zr", 0.8873, 0.8475, 0.3096], ["Zr", 0.3483, 0.6125, 0.3265], ["O", 0.1868, 0.281, 0.2055], ["Si", 0.2854, 0.7374, 0.1234], ["O", 0.9292, 0.6841, 0.6089], ["O", 0.3007, 0.1412, 0.9372], ["Zr", 0.669, 0.9998, 0.3862], ["Zr", 0.4634, 0.4345, 0.0778], ["O", 0.8527, 0.9979, 0.8674], ["O", 0.7919, 0.4653, 0.2571], ["O", 0.8637, 0.2796, 0.5664], ["Zr", 0.0349, 0.6096, 0.2084], ["Si", 0.5863, 0.176, 0.1759], ["O", 0.5868, 0.7431, 0.8344], ["O", 0.1823, 0.3048, 0.8598], ["Si", 0.8188, 0.4059, 0.5814], ["O", 0.8075, 0.2252, 0.8199], ["O", 0.2455, 0.8694, 0.1367], ["O", 0.4443, 0.5516, 0.932], ["Zr", 0.7563, 0.385, 0.8402], ["Si", 0.3293, 0.6152, 0.9004], ["O", 0.2021, 0.649, 0.1977], ["Si", 0.2265, 0.8147, 0.4885], ["Si", 0.5785, 0.9918, 0.0081], ["Si", 0.0592, 0.3204, 0.2023], ["O", 0.381, 0.2929, 0.7742], ["O", 0.271, 0.7242, 0.5882], ["O", 0.0957, 0.7857, 0.4798], ["O", 0.9488, 0.1148, 0.4533], ["Si", 0.9647, 0.4434, 0.0005], ["O", 0.2733, 0.5311, 0.4582], ["O", 0.9024, 0.6502, 0.32], ["Zr", 0.9621, 0.8716, 0.8347], ["O", 0.7015, 0.6062, 0.4093], ["O", 0.3996, 0.736, 0.1898], ["O", 0.3423, 0.3369, 0.0035], ["O", 0.8638, 0.0784, 0.6604], ["Si", 0.1501, 0.4403, 0.8306], ["O", 0.9924, 0.7025, 0.8498], ["O", 0.6065, 0.6472, 0.6064], ["O", 0.3415, 0.6806, 0.7767], ["O", 0.976, 0.2181, 0.2527], ["O", 0.2915, 0.7935, 0.3697], ["O", 0.6205, 0.454, 0.1119], ["O", 0.4749, 0.2497, 0.1424], ["Zr", 0.0967, 0.9366, 0.1339], ["O", 0.6522, 0.898, 0.5244], ["O", 0.485, 0.3403, 0.5272], ["O", 0.147, 0.0957, 0.0757], ["O", 0.8369, 0.4218, 0.9785], ["O", 0.6856, 0.2641, 0.2084], ["O", 0.5585, 0.1396, 0.6916]]}, "run_times": ["r²SCAN and HSE06 on the channel's crystal in our DFT code (8 atoms): 26 s on 16 vCPUs (Intel Xeon).", "melt, quench and vibrations of the glass with PET-MAD, 6 runs (108 atoms): 3,154 to 3,234 s each on 4 vCPUs (AMD EPYC).", "r²SCAN relaxation of the glass in our DFT code, 6 runs (108 atoms): 109 to 678 s each on 16 vCPUs (AMD EPYC, Intel Xeon).", "levels of the glass in our DFT code, once with HSE06 and twice with dielectric-dependent PBE0, 6 runs (108 atoms): 219 to 726 s each on 16 vCPUs (AMD EPYC, Intel Xeon).", "melt and quench of the insulator on the channel with PET-MAD, 10 runs (224 atoms): 966 to 2,004 s each on 16 vCPUs (AMD EPYC, Intel Xeon).", "r²SCAN relaxation of the stack in our DFT code, 10 runs (224 atoms): 88 to 419 s each on 16 vCPUs (AMD EPYC, Intel Xeon)."]}